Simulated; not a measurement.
{"formula": "Mn", "space_group": "Cmcm", "property": "magnetocrystalline anisotropy and orbital moments", "method": {"name": "r²SCAN with spin–orbit coupling, in the projected form, by second variation, summed by tetrahedra, without the spins' canting", "program": "dft", "known_error": "On 20 ferromagnetic metals in our tests, given their measured structures and orders, it had the measured easy direction for 16 and the anisotropy constant within a factor of two for 10, but another order can reverse its sign. r²SCAN has no unique form for spins that can tilt. On 60 random magnets with small cells, in the DFT code but with smearing, older PAW data and coarser k-meshes, the spin–orbit part in its multicollinear form, which we trust less, differed from the projected form's by a median of 21%, and had the other sign for 6."}, "notes": ["The anisotropy is for 0 K, and includes the dipolar energy. We haven't tested the orbital moments against measurements.", "The remaining notes are on the crystal's structure and ground state.", "r²SCAN can give a metal moments that are too large, or that the real one lacks, and can choose the wrong order.", "r²SCAN's large moments on Mn made several metals' volumes over 5% too large in our tests."], "values": {"anisotropy_constant_MJ_per_m3": 0.79, "anisotropy_energy_meV_per_magnetic_atom": 0.073, "easy_axis": "a", "hard_axis": "c", "direction_is_clear_of_the_k_point_error": true, "orbital_moments_μB": {"spins along a": {"Mn1": 0.005, "Mn2": 0.006, "Mn3": 0.005}, "spins along b": {"Mn1": 0.008, "Mn2": 0.008, "Mn3": 0.006}}}, "structure": {"cell": {"a": 2.761, "b": 10.148, "c": 8.542}, "sites": [["Mn", "4c", 0, 0.0243, 0.25], ["Mn", "4c", 0, 0.7496, 0.25], ["Mn", "8f", 0, 0.3691, 0.0313]], "relaxed_in": "r²SCAN", "starting_structure": "a calculated one from the Alexandria database"}, "ground_state": {"method": "r²SCAN", "program": "dft", "energy_above_hull_meV_per_atom": 84, "magnetic_order": "antiferromagnetic"}, "notes_on_the_results": {"notes": ["In the calculated order, spins are opposed in all of the Mn2–Mn3 pairs at 2.62 Å and in all of the Mn1–Mn2 pairs at 2.67 Å. An element's sites are numbered as they come in the structure. The real crystal's pattern can be another.", "Spin–orbit coupling is added to the collinear state by second variation. In r²SCAN the spin moments within atomic spheres are Mn1 ±3.84, Mn2 ±3.69, Mn3 ±3.83 μB.", "The easiest direction is a. Spins along b cost 0.073 meV per magnetic atom more, and along c, the hardest, 0.099. The barrier between the first two is K = 0.79 MJ/m³, to within about 0.02 from the k-points and how they are summed.", "In meV per magnetic atom, the energy along b less that along a is made of +0.001 from spin–orbit coupling in second variation with smearing, +0.001 from removing the smearing and +0.072 from the dipolar fields between the atoms (without a sample's shape). Half the change in each element's spin–orbit energy is Mn +0.001. That would add up to the first part if second order were exact.", "Orbital moments are means over a site's atoms, projected on orthogonalised (Löwdin) atomic orbitals, in second variation, and positive where parallel to the atom's spin.", "The dipolar part is summed over the spin density of the run without spin–orbit coupling. It leaves out each atom's field on itself, taking an atom to be all the points that lie nearest to it. With touching spheres as the atoms, it would be +0.069 meV per magnetic atom, in place of +0.072.", "In its projected form, r²SCAN sees the spin density only along the direction that is being tested, so a tilt of the spins away from that direction has no exchange field. Symmetry lets the spins cant when they lie along some of these directions. The projected form leaves out the energy of that canting, which can exceed the whole anisotropy, and reverse its sign.", "The finest k-mesh has 2,160 points. The directions' energies are summed on it by tetrahedra, which have no smearing but converge more slowly with the k-mesh. The density, the spin and orbital moments and the elements' shares have a Gaussian smearing of 0.1 eV. The PAW data and the cutoff, of 528 eV, are the defaults of the DFT code.", "The remaining notes are on the crystal's structure and ground state.", "Another structure of this formula, in space group Im-3m, lies 84 meV per atom below the crystal."]}, "run_times": {"this_property": ["r²SCAN single point (16 atoms, 270 k-points, spin-polarised): 21 s on 8 vCPUs (Intel Xeon).", "NumPy and SciPy, dipolar sum over the spin density: 4 s on 8 vCPUs (Intel Xeon).", "r²SCAN single point with force-theorem magnetic anisotropy, continued from the converged state (16 atoms, 270 k-points, 2,160-point k-mesh for the non-self-consistent bands, spin-polarised): 8.6 min on 8 vCPUs (Intel Xeon).", "Together these used 72 vCPU-minutes."]}}